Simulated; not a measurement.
{"step": "SiHF* → SiH* + F*", "face": "IrSi(011)", "about": "Part of a network of reactions for the thermal atomic layer deposition of IrSi on itself. The slab was cut from the crystal at rev-vdW-DF2's lattice (a = 5.556, b = 3.295, c = 6.265 Å), and is 7.4 Å thick, with its lowest 50% of atoms held and Si outermost. In rev-vdW-DF2 it had the lowest surface energy, by only 1 to 3%, of 38 endings of 9 low-index faces that aren't polar, each in its smallest cell, at chemical potentials midway between those of the film's equilibria with its two neighbouring solids. In rev-vdW-DF2's tests of this slab with Cl, CO and an adatom, a finer k-mesh than the energies' moved an energy of adsorption by up to 0.03 eV (1.6%), and more held layers by 0.07 eV (4.1%), where the percentages are of those energies' mean size.", "method": "Plane-wave PAW DFT in our DFT code. rev-vdW-DF2 made the structures and vibrations, from starts that learned potentials proposed, and r²SCAN+rVV10, optB88-vdW and RPBE are single points on those structures. optB88-vdW is close kin to rev-vdW-DF2, so their agreement shows little, and RPBE has no dispersion, so it binds large fragments too weakly. A star marks what is adsorbed. Each fragment is alone in its cell on a clean face, where a film that grows is crowded and rough. Energies are electronic, with no zero-point energy unless they say so. The slab is Ir48Si48, with its lowest 48 atoms held, in a cell of 1.57 nm² by 22.5 Å, with a dipole correction. Its k-mesh is 2×2 shifted for structures and 2×2 shifted for energies, which are extrapolated from a Gaussian smearing of 0.2 eV. Each energy had a search for lower electronic states. rev-vdW-DF2's also tested for a magnet, and the other methods have spin only where it found one. Wavenumbers are with the slab held still, so by the reduced mass the stretch of a bond to one of its atoms is too low, by up to about half where that atom is much the lighter. Reactants and products are each at their lowest found, and apart, from runs that aren't among those timed here. Atoms count as bonded within 1.22 times the sum of their covalent radii plus 0.1 Å, and hollows of different stacking aren't told apart.", "search": "The learned potential PET-MAD began 18 scans and 40 guesses with the bonds half made, and refined the lowest, which it also tried at 24 other places. Another learned potential climbed from 32 copies of the lowest tops. DFT tried 2 of the lowest paths, and a lower one may exist. Moves between sites and conformers are taken to be faster than the step. One calculator jumped between all these structures, which is the likely cause of any warning on its trajectory's energy.", "known_errors": ["Against 15 barriers of small molecules on Ru, Rh, Ir and NiAl, derived from measurements (three are those of functionals that match molecular beams, one of them RPBE), the mean absolute error was 0.41 eV (46% of the mean size) in rev-vdW-DF2, 0.50 (55%) in r²SCAN+rVV10, 0.35 (39%) in optB88-vdW and 0.16 (18%) in RPBE. On average rev-vdW-DF2 put the 7 from the gas 0.56 eV (77%) too low, the 5 splittings on the surface 0.29 eV (31%) too low and the 3 recombinations 0.28 eV (22%) too high. In rev-vdW-DF2, 29 differences between them of over 0.2 eV (0.87 on average) were 58% off, and 86% had the right sign. So rev-vdW-DF2 missed our pass mark (0.2 eV and 25%, with differences under 50% off and 85% right in sign). RPBE met it. Trends between faces are barely tested. No measured case had a halogen, a precursor or a large ligand, or was on Mo or a silicide.", "A random 162 steps were searched again on PET-MAD alone, about three times as hard and from another seed. In rev-vdW-DF2 its top was over 0.1 eV lower (about 14% of a typical barrier) in 24, and that much higher in 11. Only 10 of the lower ones were converged saddles that lead to the products, and those were at most 0.5 eV lower.", "As a test of the program alone, VASP made r²SCAN+rVV10 single points on the same structures for 1099 steps of smaller fragments without spin. Its barriers differed from our DFT code's by a mean 0.004 eV (0.6% of their mean size), and by at most 0.03."], "outcome": "The top is a saddle that was converged on DFT's forces, with a negative curvature along its mode. DFT relaxations from its two sides gave the structures before and after it. Those could stop at 0.05 eV/Å, so either may be a shelf and no true minimum.", "top_above_the_reactants_eV": {"rev-vdW-DF2": 0.39, "r²SCAN+rVV10": 0.45, "optB88-vdW": 0.38, "RPBE": 0.42, "range": "0.07 eV, 17% of their mean size (0.07 eV without RPBE)"}, "reaction_energy_eV": {"rev-vdW-DF2": 0.02, "r²SCAN+rVV10": 0.02, "optB88-vdW": 0.04, "RPBE": -0.12, "range": "0.16 eV, of values near zero (0.02 eV without RPBE)", "signs": "differ, but only by RPBE's"}, "rates": {"about": "By transition-state theory, at kT/h over the highest in free energy of the top and the two sides, with no tunnelling, diffusion or count of equivalent paths. Where two fragments meet, a constant is per site, and is to be multiplied by both coverages. The adsorbate's atoms vibrate harmonically on a rigid slab, with imaginary modes and those under 50 cm⁻¹ raised to that, which understates the entropy of what is loosely bound.", "°C": [200, 300, 400], "forward": {"rev-vdW-DF2_zero_point_change_to_the_top_eV": -0.03, "rev-vdW-DF2_prefactor_over_the_top_at_300_°C_per_s": "1.8e+12", "log10_rate_constant_per_s": {"rev-vdW-DF2": [8.4, 9.1, 9.6], "r²SCAN+rVV10": [7.8, 8.6, 9.2], "optB88-vdW": [8.6, 9.3, 9.7], "RPBE": [8.1, 8.8, 9.4], "range": [0.8, 0.7, 0.5], "range_without_RPBE": [0.8, 0.7, 0.5]}}, "backward": {"rev-vdW-DF2_zero_point_change_to_the_top_eV": 0.0, "rev-vdW-DF2_prefactor_over_the_top_at_300_°C_per_s": "2.9e+12", "log10_rate_constant_per_s": {"rev-vdW-DF2": [8.6, 9.2, 9.7], "r²SCAN+rVV10": [7.9, 8.7, 9.3], "optB88-vdW": [9.0, 9.6, 10.0], "RPBE": [6.7, 7.7, 8.4], "range": [2.3, 1.9, 1.6], "range_without_RPBE": [1.1, 0.9, 0.7]}}}, "in_rev-vdW-DF2": {"apart": {"SiHF*": "Si to 2 Ir", "F*": "F to 1 Si", "SiH*": "Si to 4 Ir and 2 Si"}, "along_the_path": {"before": {"eV_against_the_top_on_the_structures_mesh": -0.37, "parting_F1–Si2_Å": 1.62, "bonded": "Si to 2 Ir"}, "top": {"eV_against_the_top_on_the_structures_mesh": 0.0, "parting_F1–Si2_Å": 2.39, "bonded": "F to 1 Si; Si to 2 Ir"}, "after": {"eV_against_the_top_on_the_structures_mesh": -0.01, "parting_F1–Si2_Å": 2.74, "bonded": "F to 1 Si; Si to 2 Ir"}}, "at_the_top": {"bonds_to_the_slab_Å": {"F1–Si(s)": [1.69], "Si2–Ir(s)": [2.28, 2.28]}, "own_bonds_Å": {"Si2–H3": 1.5}, "bader_charge_e": 0.32, "bader_charges_e": {"F1": -0.87, "Si2": 1.78, "H3": -0.6}, "work_function_eV": {"clean": 4.95, "with_it": 4.84}, "d_band_centre_of_the_bonded_atoms_when_clean_eV": -2.11, "largest_move_of_a_slab_atom_Å": 0.32, "wavenumbers_cm-1": "28i 150 177 289 389 470 505 620 2122", "structure_Å": "F1 0.00 0.00 1.78; Si2 2.27 0.51 1.25; H3 2.32 0.96 2.67; Si(s) -0.45 0.16 0.15; Ir(s) 1.53 1.37 -0.73; Ir(s) 3.56 -0.58 -0.29"}}, "run_times": ["a search for a fragment's poses with the learned potential PET-MAD (99 atoms): 216 s on 16 vCPUs (Intel Xeon).", "a search for a step's saddles with the learned potential PET-MAD (99 atoms): 1,257 s on 16 vCPUs (Intel Xeon).", "rev-vdW-DF2 search for a saddle and its ends in our DFT code, with the learned potential PET-MAD choosing the steps (99 atoms): 808 s on 16 vCPUs (AMD EPYC).", "rev-vdW-DF2 relaxation of a slab in our DFT code (96 atoms): 55 s on 16 vCPUs (AMD EPYC).", "rev-vdW-DF2 single point on a slab in our DFT code, with a search for lower electronic states, 3 runs (96 to 99 atoms): 24 to 476 s each on 16 vCPUs (AMD EPYC, Intel Xeon).", "r²SCAN+rVV10 single point on a slab in our DFT code, with a search for lower electronic states, 2 runs (96 to 99 atoms): 126 to 165 s each on 16 vCPUs (AMD EPYC).", "optB88-vdW single point on a slab in our DFT code, with a search for lower electronic states, 2 runs (96 to 99 atoms): 24 to 35 s each on 16 vCPUs (AMD EPYC).", "RPBE single point on a slab in our DFT code, with a search for lower electronic states, 2 runs (96 to 99 atoms): 22 to 57 s each on 16 vCPUs (AMD EPYC, Intel Xeon).", "searches for saddles and their ends with a learned potential, and not DFT (99 atoms): 6 s on one shared H100.", "rev-vdW-DF2 force constants of an adsorbate by finite differences in our DFT code (99 atoms): 271 s on 16 vCPUs (AMD EPYC)."]}